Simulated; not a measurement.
{"material": "amorphous SiO₂/largely crystalline HfO₂ with an oxide layer of 50% In and 50% Li, at 3.6×10¹⁴ cations/cm²", "family": "thinner and thicker dipole layers between amorphous silica and largely crystalline hafnia", "design": {"dopant": "Li", "codopant": "In", "share": 50, "cations": 4}, "added_cations_1e14_per_cm2": {"In": 1.81, "Li": 1.81}, "method": "Learned potentials made this structure. NEP89 quenched the two films, and PET-MAD relaxed them, and then, with every mass set to 25 u, melted the middle of the stack at 5000 K, held it at 3200 K for 4.5 ps, cooled it to 1400 K in 9 ps and then to 100 K, and relaxed it. r²SCAN at 500 eV (PAW, Γ point, dipole correction) then relaxed it for up to 12 steps, towards 0.12 eV/Å. Atoms tagged 0 stayed where the potentials put them, and those tagged 2 moved as one body. The undoped stacks' and crystalline oxides' values were calculated beforehand in the DFT code, with the same PAW files. A threshold shift is the vacuum step of a blank, which is the same stack with a layer of HfO₂, less this stack's. The blank's layer has as many cations as this one. What HSE06 adds to the blank is taken from a blank with eight. No cell was tested for whether bonds still join the silica to the hafnia.", "check_against_measurements": "At this dose the method failed its check. With La, Al and Y, mean shifts from the blank were 0.165 V off, where predicting no shift gives 0.166, though the three came out in the measured order. From the stack with no layer, which wasn't the check's zero, they were 0.05 V off. The measured values were interpolated or scaled from other doses, and the other elements and quantities are unchecked at this one. No measured shift was compared for In. No measured shift was compared for Li.", "limits": "There is no silicon channel, gate metal or fixed charge, and the layer was put at the interface by hand. The potentials have no explicit long-range electrostatics. PET-MAD's energies favour large dipoles more than r²SCAN's do, so it probably exaggerates differences between layers. The slab's free faces can set its gap. The melt's height is fixed by an assumed volume for each oxide, which the added thickness mostly repeats.", "note": "This is one small glass. Its step scatters from glass to glass by 0.6 to 1.2 V, depending on the layer, so only the mean of many is a prediction. A state's shares are as the DFT code divides it among the atoms, and another division would give other shares.", "zero_of_the_shifts": "The blank only adds HfO₂ to HfO₂, which should shift nothing, yet its vacuum step lies 0.21 ± 0.05 V from that of the stack with no layer, for an unknown cause. So the zero of these shifts is unsure by about that much, and those from the blank were mostly more negative than the measured ones.", "threshold_shift_of_all_cells_V": {"mean": -0.477, "standard_error": 0.083, "cells": 128, "mean_from_the_stack_with_no_layer": -0.264}, "r2SCAN": {"vacuum_step_hafnia_less_silica_eV": -0.137, "slab_gap_eV": 3.689, "highest_filled_state_shares": {"O": 0.95, "Si": 0.0, "Hf": 0.05, "In": 0.0, "Li": 0.0}, "lowest_empty_state_shares": {"O": 0.61, "Si": 0.31, "Hf": 0.03, "In": 0.04, "Li": 0.01}, "threshold_shift_V": -1.434, "largest_force_left_eV_per_angstrom": 0.111, "dopants": {"In": {"effective_coordination_number": 4.22, "oxygen_bond_angstrom": 2.077, "share_of_its_oxygens_on_Si": 0.5, "share_of_its_oxygens_on_Hf": 0.62}, "Li": {"effective_coordination_number": 2.44, "oxygen_bond_angstrom": 1.918, "share_of_its_oxygens_on_Si": 0.83, "share_of_its_oxygens_on_Hf": 0.5}}, "Si_O_Si_bridges": 41, "oxygens_on_one_Si": 14, "O_O_bonds": 0}, "structure_from_the_learned_potentials": {"cell_angstrom": [10.5, 10.5, 27.0], "elements": "O O O O O Si Si O O O O O O O Si O O Si O O O Si Si Si Si O O Si O O O Si O Si O O O O O O O Si O O O Si O Si O O Si Si O O Si O Si O O Si Si O O O Si O Si O O Si O Si Hf Hf Hf Hf Hf O O O O Hf O O Hf O Hf Hf Hf O O O O Hf O Hf O O O O O O O O O O O O O O O Hf Hf O Hf O Hf O O O Hf O Hf O O O O Hf O Hf O Hf Hf Hf O O O O O O O O O Hf O O In Li O Li O In", "tags": "11101111001111100001111010001011000001101101100001000001001011000110000121212121212221212211122211122221221121121221221211112211111121221221221111111111", "positions_angstrom": [[1.76, 7.395, 13.23], [2.389, 8.108, 10.555], [2.264, 4.544, 9.807], [6.349, 4.383, 5.585], [6.959, 8.97, 9.101], [4.957, 2.164, 14.444], [1.831, 3.775, 11.175], [5.395, 5.738, 11.617], [3.03, 7.819, 5.937], [0.044, 4.913, 8.316], [10.45, 0.355, 9.736], [7.542, 2.745, 11.933], [7.878, 10.157, 11.327], [7.843, 5.085, 10.808], [0.891, 5.976, 13.241], [4.617, 9.996, 6.106], [5.6, 1.878, 5.591], [1.66, 4.864, 8.372], [2.139, 3.711, 7.34], [3.16, 3.175, 11.908], [7.426, 7.533, 11.308], [7.826, 3.481, 10.57], [2.424, 8.455, 9.06], [7.954, 4.515, 5.85], [6.604, 6.169, 10.733], [3.749, 8.804, 8.286], [10.024, 2.492, 7.271], [2.183, 3.877, 5.719], [6.77, 3.076, 9.424], [4.959, 3.397, 7.665], [10.062, 10.167, 14.487], [0.192, 1.066, 11.166], [3.728, 3.622, 5.289], [8.817, 10.15, 5.986], [9.662, 0.844, 5.254], [1.021, 2.878, 5.123], [1.15, 9.013, 8.284], [4.003, 3.446, 14.398], [6.34, 6.478, 9.129], [2.187, 6.271, 7.777], [1.062, 4.961, 11.978], [3.997, 1.757, 11.57], [5.723, 0.973, 8.064], [9.402, 8.534, 9.763], [3.304, 0.341, 11.415], [6.803, 7.678, 8.136], [1.872, 5.429, 5.31], [10.202, 9.527, 8.768], [5.679, 7.827, 6.967], [0.984, 10.45, 12.127], [5.149, 3.364, 6.037], [10.038, 2.383, 5.643], [9.385, 9.998, 7.487], [8.171, 4.303, 7.465], [5.798, 0.552, 6.482], [4.546, 2.118, 10.099], [9.48, 3.697, 8.213], [8.848, 3.365, 5.103], [9.812, 1.409, 12.558], [4.233, 8.568, 6.772], [7.903, 8.854, 10.45], [9.208, 3.169, 9.717], [7.244, 10.468, 6.102], [8.555, 5.945, 5.333], [9.135, 7.288, 6.052], [0.997, 2.434, 10.846], [5.483, 2.387, 8.831], [8.223, 7.359, 7.411], [0.26, 7.228, 6.23], [1.817, 6.752, 6.265], [8.934, 8.699, 5.251], [0.599, 0.652, 13.667], [0.984, 1.35, 21.461], [7.624, 2.829, 16.353], [3.579, 3.1, 20.376], [2.806, 9.877, 16.148], [8.827, 6.6, 20.352], [9.175, 1.523, 16.086], [2.463, 4.848, 20.08], [5.008, 1.576, 12.88], [7.708, 4.851, 20.068], [4.572, 4.863, 17.748], [4.95, 3.104, 21.849], [7.392, 10.094, 21.886], [6.244, 1.348, 21.472], [1.587, 8.342, 16.256], [3.58, 6.602, 20.373], [10.439, 1.41, 17.722], [8.825, 10.1, 20.351], [2.136, 3.097, 21.897], [9.976, 6.681, 13.622], [0.802, 3.403, 17.008], [1.596, 0.64, 17.075], [6.244, 4.85, 21.469], [10.194, 3.099, 21.827], [0.989, 4.847, 21.462], [3.731, 2.984, 18.306], [1.291, 1.962, 14.287], [4.541, 8.755, 12.891], [4.989, 1.356, 19.89], [4.99, 8.35, 19.889], [7.393, 6.6, 21.883], [2.135, 6.6, 21.889], [9.041, 6.454, 18.149], [7.709, 8.349, 20.065], [10.236, 1.353, 19.871], [6.556, 2.468, 14.684], [7.08, 6.905, 14.578], [10.237, 8.354, 19.873], [4.316, 1.21, 15.677], [8.943, 3.058, 18.237], [6.246, 8.347, 21.467], [0.373, 8.322, 14.752], [7.392, 3.101, 21.885], [0.988, 8.351, 21.46], [3.782, 6.706, 18.316], [3.578, 10.103, 20.372], [4.948, 10.103, 21.844], [4.069, 10.091, 18.04], [2.134, 10.1, 21.893], [2.786, 9.12, 12.354], [6.975, 8.65, 17.053], [8.279, 10.071, 16.28], [9.234, 10.325, 18.084], [10.195, 6.601, 21.827], [4.948, 6.601, 21.849], [6.835, 0.972, 17.109], [5.112, 8.132, 17.745], [2.019, 9.934, 14.198], [2.137, 3.567, 15.377], [3.191, 4.831, 16.445], [9.944, 4.704, 17.753], [8.826, 3.1, 20.353], [4.994, 1.484, 17.731], [2.461, 1.352, 20.077], [10.237, 4.848, 19.875], [8.557, 4.724, 16.227], [2.464, 8.353, 20.079], [4.987, 4.854, 19.89], [7.207, 10.172, 14.445], [10.192, 10.106, 21.826], [7.708, 1.349, 20.074], [6.044, 6.28, 17.279], [7.827, 6.766, 16.436], [5.989, 3.38, 17.33], [1.297, 5.06, 14.504], [7.65, 0.977, 12.882], [4.559, 4.635, 12.757], [9.218, 8.213, 15.897], [8.175, 6.57, 13.062], [4.446, 8.611, 15.901], [5.891, 8.521, 14.316]]}, "structure_after_r2SCAN": {"cell_angstrom": [10.5, 10.5, 27.0], "elements": "O O O O O Si Si O O O O O O O Si O O Si O O O Si Si Si Si O O Si O O O Si O Si O O O O O O O Si O O O Si O Si O O Si Si O O Si O Si O O Si Si O O O Si O Si O O Si O Si Hf Hf Hf Hf Hf O O O O Hf O O Hf O Hf Hf Hf O O O O Hf O Hf O O O O O O O O O O O O O O O Hf Hf O Hf O Hf O O O Hf O Hf O O O O Hf O Hf O Hf Hf Hf O O O O O O O O O Hf O O In Li O Li O In", "tags": "11101111001111100001111010001011000001101101100001000001001011000110000121212121212221212211122211122221221121121221221211112211111121221221221111111111", "positions_angstrom": [[1.949, 7.254, 13.137], [2.407, 7.969, 10.494], [2.321, 4.503, 9.769], [6.349, 4.383, 5.585], [6.959, 8.971, 9.088], [5.173, 2.032, 14.3], [1.906, 3.684, 11.117], [5.368, 5.726, 11.555], [3.03, 7.819, 5.937], [0.044, 4.913, 8.316], [10.439, 0.348, 9.708], [7.646, 2.715, 11.911], [7.94, 10.153, 11.271], [7.847, 5.086, 10.812], [1.048, 5.858, 13.176], [4.617, 9.996, 6.106], [5.6, 1.878, 5.591], [1.66, 4.864, 8.372], [2.139, 3.711, 7.34], [3.203, 3.074, 11.895], [7.431, 7.525, 11.279], [7.854, 3.48, 10.562], [2.415, 8.396, 9.023], [7.954, 4.515, 5.85], [6.603, 6.161, 10.711], [3.749, 8.804, 8.286], [10.024, 2.492, 7.271], [2.183, 3.877, 5.719], [6.783, 3.067, 9.431], [4.959, 3.397, 7.665], [10.266, 10.03, 14.394], [0.287, 1.002, 11.136], [3.728, 3.622, 5.289], [8.817, 10.15, 5.986], [9.662, 0.844, 5.254], [1.021, 2.878, 5.123], [1.15, 9.013, 8.284], [4.27, 3.348, 14.294], [6.355, 6.464, 9.108], [2.187, 6.271, 7.777], [1.108, 4.843, 11.912], [4.049, 1.669, 11.503], [5.723, 0.973, 8.064], [9.413, 8.5, 9.735], [3.396, 0.24, 11.3], [6.803, 7.678, 8.136], [1.872, 5.429, 5.31], [10.202, 9.527, 8.768], [5.679, 7.827, 6.967], [1.092, 10.346, 12.023], [5.149, 3.364, 6.037], [10.038, 2.383, 5.643], [9.385, 9.998, 7.487], [8.171, 4.303, 7.465], [5.798, 0.552, 6.482], [4.514, 2.129, 10.036], [9.48, 3.697, 8.213], [8.848, 3.365, 5.103], [9.955, 1.345, 12.539], [4.233, 8.568, 6.772], [7.922, 8.84, 10.422], [9.228, 3.177, 9.709], [7.244, 10.468, 6.102], [8.555, 5.945, 5.333], [9.135, 7.288, 6.052], [1.076, 2.358, 10.741], [5.498, 2.392, 8.819], [8.223, 7.359, 7.411], [0.26, 7.228, 6.23], [1.817, 6.752, 6.265], [8.934, 8.699, 5.251], [0.79, 0.531, 13.584], [1.292, 1.231, 21.249], [7.905, 2.711, 16.178], [3.887, 2.981, 20.164], [3.073, 9.76, 16.013], [9.135, 6.481, 20.141], [9.431, 1.406, 15.887], [2.77, 4.729, 19.868], [5.125, 1.46, 12.743], [8.015, 4.732, 19.856], [4.832, 4.747, 17.538], [5.258, 2.985, 21.637], [7.7, 9.975, 21.674], [6.552, 1.229, 21.26], [1.847, 8.243, 16.142], [3.888, 6.482, 20.161], [10.7, 1.299, 17.527], [9.133, 9.98, 20.14], [2.444, 2.978, 21.685], [10.149, 6.572, 13.553], [1.07, 3.258, 16.854], [1.868, 0.554, 16.885], [6.552, 4.73, 21.257], [10.502, 2.98, 21.616], [1.296, 4.728, 21.251], [4.009, 2.862, 18.092], [1.533, 1.832, 14.157], [4.712, 8.663, 12.699], [5.297, 1.237, 19.678], [5.297, 8.231, 19.677], [7.701, 6.481, 21.672], [2.443, 6.481, 21.678], [9.286, 6.317, 17.945], [8.016, 8.23, 19.853], [10.544, 1.234, 19.659], [6.791, 2.275, 14.503], [7.301, 6.773, 14.378], [10.545, 8.235, 19.661], [4.561, 1.065, 15.51], [9.207, 2.95, 18.024], [6.554, 8.228, 21.256], [0.615, 8.201, 14.658], [7.7, 2.982, 21.674], [1.296, 8.232, 21.248], [4.057, 6.584, 18.11], [3.885, 9.984, 20.16], [5.256, 9.984, 21.632], [4.332, 9.966, 17.848], [2.442, 9.981, 21.681], [2.936, 9.002, 12.246], [7.241, 8.509, 16.881], [8.531, 9.933, 16.114], [9.521, 10.202, 17.882], [10.503, 6.482, 21.615], [5.256, 6.482, 21.637], [7.121, 0.867, 16.952], [5.387, 8.001, 17.545], [2.207, 9.812, 14.068], [2.382, 3.446, 15.256], [3.411, 4.752, 16.273], [10.218, 4.6, 17.55], [9.133, 2.982, 20.141], [5.279, 1.363, 17.552], [2.769, 1.233, 19.866], [10.544, 4.729, 19.663], [8.828, 4.595, 16.016], [2.771, 8.234, 19.867], [5.295, 4.735, 19.678], [7.41, 10.011, 14.322], [10.5, 9.986, 21.614], [8.016, 1.23, 19.862], [6.299, 6.147, 17.06], [8.078, 6.62, 16.227], [6.236, 3.259, 17.082], [1.477, 4.93, 14.417], [7.809, 0.942, 12.857], [4.654, 4.545, 12.714], [9.47, 8.072, 15.766], [8.392, 6.433, 12.884], [4.7, 8.485, 15.707], [6.099, 8.376, 14.092]]}, "run_times": ["melt and quench of 2 cells with the learned potential PET-MAD, 64 runs (152 atoms): 3,425 to 6,943 s each on 4 vCPUs (AMD EPYC, Intel Xeon).", "r²SCAN relaxation, 128 runs (152 atoms): 103 to 882 s each on 16 vCPUs (AMD EPYC, Intel Xeon).", "HSE06 single point, 4 runs (152 atoms): 341 to 690 s each on 16 vCPUs (AMD EPYC, Intel Xeon)."]}